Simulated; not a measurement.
{"formula": "Sr2Cu(HSeO3)2(SeO3)2", "space_group": "P-1", "property": "dielectric response", "method": {"name": "r²SCAN finite displacements for the vibrations and the Born charges, by forces and Berry phases, and HSE06 perturbation theory for the electronic permittivity, at 0 K, in its magnetic order", "program": "dft", "known_error": "In our tests of this method on magnetic insulators in which HSE06 gave a value, most of them with a U, the electronic permittivity was typically 5% from the measured one (12 crystals, whose mean errors reached 10%), and the static one typically 7% (15, many measured at room temperature, whose mean errors reached 21%), but no tested crystal was molecular or hydrogen-bonded."}, "notes": ["Perturbation theory here doesn't take r²SCAN with spin, so the electronic permittivity is HSE06's, on the same structure.", "Harmonic stretches of bonds to H lie several per cent above the real ones.", "Any group that turns in the real crystal, and would add to the static permittivity, is held here in one orientation.", "The indices and the reflectance, at normal incidence, hold well below the gap and above the vibrations, and the polarisability is by Clausius and Mossotti's relation. A single permittivity is a mean over directions, and the single index and the reflectance follow from the mean electronic permittivity. The principal indices are listed lowest first, and the birefringence is their spread.", "Tensors have x along a and y in the plane of a and b, and a Born tensor is that of the atom at its site's listed position, with a row for each direction of the field. An element's sites are numbered in the structure's order.", "The listed frequencies are harmonic, at Γ and transverse, with each degenerate set given once. Stability away from Γ wasn't calculated.", "The remaining notes are on the crystal's structure and ground state.", "r²SCAN can choose the wrong magnetic order, or give one to a crystal that really has none."], "caution": "The crystal's structure or ground state is in some doubt; see the notes after the results.", "structure": {"cell": {"a": 5.269, "b": 6.997, "c": 9.157, "alpha": 66.76, "beta": 75.6, "gamma": 80.44}, "sites": [["Sr", "2i", 0.1692, 0.1913, 0.5586], ["Cu", "1a", 0, 0, 0], ["H", "2i", 0.3691, 0.5966, 0.2423], ["Se", "2i", 0.1959, 0.5458, 0.778], ["Se", "2i", 0.3997, 0.0352, 0.185], ["O", "2i", 0.1277, 0.5301, 0.6147], ["O", "2i", 0.1323, 0.7952, 0.7549], ["O", "2i", 0.2034, 0.8689, 0.1708], ["O", "2i", 0.3058, 0.1117, 0.8374], ["O", "2i", 0.3361, 0.9625, 0.3877], ["O", "2i", 0.4459, 0.4514, 0.2787]], "relaxed_in": "r²SCAN", "starting_structure": "a calculated one from the Materials Project"}, "values": {"static_permittivity": 7.08, "electronic_permittivity": 3.03, "ionic_permittivity": 4.04, "refractive_index": 1.74, "principal_refractive_indices": [1.652, 1.759, 1.81], "birefringence": 0.158, "reflectance_below_the_gap": 0.073, "electronic_polarisability_Å3_per_formula_unit": 28.9, "static_permittivity_tensor": [[9.36, 0.43, 0.07], [0.43, 6.08, 0.86], [0.07, 0.86, 5.8]], "electronic_permittivity_tensor": [[3.26, -0.07, 0.05], [-0.07, 2.95, 0.17], [0.05, 0.17, 2.89]], "born_charges_e": [{"site": "Sr", "mean": 2.62, "tensor": [[2.51, 0, -0.04], [0, 2.58, -0.11], [0.14, 0.15, 2.78]]}, {"site": "Cu", "mean": 1.94, "tensor": [[2.84, -0.05, 0.05], [0.01, 0.85, 0.35], [-0.03, -0.02, 2.14]]}, {"site": "H", "mean": 0.6, "tensor": [[0.46, -0.39, 0.14], [-0.24, 0.98, -0.26], [0.08, -0.24, 0.36]]}, {"site": "Se1", "mean": 2.57, "tensor": [[2.55, -0.15, 0.48], [-0.03, 3.4, 0.32], [0.31, 0.39, 1.76]]}, {"site": "Se2", "mean": 2.72, "tensor": [[3.74, -0.11, -0.01], [-0.19, 2.08, 0.85], [-0.06, 1.14, 2.35]]}, {"site": "O1", "mean": -1.6, "tensor": [[-1.41, -0.23, -0.86], [-0.31, -1.63, -0.65], [-0.5, -0.17, -1.76]]}, {"site": "O2", "mean": -1.58, "tensor": [[-1.08, 0.29, -0.06], [0.07, -2.73, 0.38], [0.04, -0.29, -0.94]]}, {"site": "O3", "mean": -1.67, "tensor": [[-2.37, -0.71, -0.31], [-0.22, -1.41, 0.04], [-0.48, -0.33, -1.23]]}, {"site": "O4", "mean": -1.69, "tensor": [[-2.41, 0.99, 0.26], [0.42, -1.42, -0.06], [0.51, -0.43, -1.24]]}, {"site": "O5", "mean": -1.58, "tensor": [[-1.35, 0.05, -0.03], [0.06, -1.06, -0.72], [-0.04, -0.32, -2.31]]}, {"site": "O6", "mean": -1.36, "tensor": [[-2.05, 0.3, 0.4], [0.44, -1.2, 0.05], [0.03, 0.13, -0.84]]}], "infrared_active_frequencies_cm-1": [85, 90, 104, 109, 132, 146, 162, 165, 177, 183, 192, 217, 266, 301, 312, 325, 368, 380, 426, 477, 543, 563, 634, 694, 734, 801, 820, 865, 1162, 3385], "permittivity_that_each_adds": [0.28, 0.09, 0.29, 1.02, 0.12, 0.03, 0.12, 0.26, 0.09, 0.06, 0.11, 0.06, 0.0, 0.23, 0.05, 0.27, 0.04, 0.07, 0.09, 0.0, 0.11, 0.04, 0.19, 0.05, 0.17, 0.07, 0.04, 0.04, 0.01, 0.02], "other_optical_frequencies_cm-1": [76, 78, 89, 93, 109, 120, 130, 144, 154, 163, 171, 187, 196, 274, 298, 332, 366, 388, 414, 427, 524, 557, 627, 696, 760, 818, 839, 869, 1163, 3390], "highest_polar_longitudinal_frequency_cm-1": 3411}, "ground_state": {"method": "r²SCAN", "program": "dft", "energy_above_hull_meV_per_atom": 0, "magnetic_order": "antiferromagnetic"}, "notes_on_the_results": {"notes": ["Of the 4.04 that the ions add to the mean permittivity, 1.02 comes from the vibration at 109 cm⁻¹ (kinetic energy 67% Sr and 20% O). The lowest vibration that adds 0.1 or more is at 85 cm⁻¹ (48% Se, 32% O and 16% Cu), and adds 0.28. The polar vibrations' mean frequency, weighted by what each adds and taken over inverse squares, is 141 cm⁻¹.", "The lowest optical vibration's kinetic energy is 48% Se, 41% O and 10% Sr, and the highest one's 94% H.", "The structure's symmetry forbids piezoelectricity.", "For comparison, the crystal was relaxed again and calculated wholly in PBEsol, with a U of 7 eV on Cu. Its volume there is 2.4% smaller. Its gap on the k-mesh is then 1.98 eV. That gives a mean electronic permittivity of 3.55 and a static one of 8.38, with the lowest vibration at 75 cm⁻¹. That relaxation, and any run in PBEsol with phonons or Berry phases, count in this record's times, but not in its values.", "The remaining notes are on the crystal's structure and ground state.", "Learned potentials relaxed some other structures of this formula and put them higher, and DFT didn't calculate them, so one may still be lower.", "Without a U, the gap in r²SCAN of a compound with moments on an open d shell can be several times too narrow."]}, "run_times": {"this_property": ["r²SCAN finite-difference Γ-point phonons with their ground state (42 atoms, 30 k-points, spin-polarised): 35 min on 16 vCPUs (AMD EPYC).", "r²SCAN single point with Berry-phase polarisation, 64 runs (42 atoms, 60 k-points, spin-polarised): 37 s to 4.8 min each on 16 vCPUs (AMD EPYC), summing to 99 min.", "HSE06 single point (42 atoms, 12 k-points, spin-polarised): 64 s on 16 vCPUs (AMD EPYC).", "HSE06 DFPT permittivity and Born charges with their ground state (42 atoms, 12 k-points, further k-points of its own for the field's response, spin-polarised): 14 min on 32 vCPUs (AMD EPYC).", "PBEsol+U single point, 3 runs (42 atoms, spin-polarised): from 12 s (18 k-points) to 55 s (80 k-points) on 16 vCPUs (AMD EPYC), summing to 83 s.", "PBEsol+U search for the lowest filling of the orbitals (42 atoms, 6 k-points, spin-polarised, light settings): 45 s on 4 vCPUs (AMD EPYC).", "PBEsol+U relaxation (42 atoms, 18 k-points, spin-polarised, 10 steps): 50 s on 16 vCPUs (AMD EPYC).", "PBEsol+U single point with band energies, 3 runs (42 atoms, 80 k-points, spin-polarised): from 48 s (bands at 30 k-points) to 1.8 min (bands at 104 k-points) on 16 vCPUs (AMD EPYC), summing to 3.8 min.", "PBEsol+U DFPT Γ-point phonons, permittivity and Born charges with their ground state (42 atoms, 30 k-points, further k-points of its own for the field's response, spin-polarised): 6.8 min on 16 vCPUs (AMD EPYC).", "Together these used 47 vCPU-hours."]}}